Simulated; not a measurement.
{"series": "Exchange of NEtMe in Zn(NEtMe)2 with a co-reactant, in the gas", "what_changes": "the co-reactant", "about": "These values are gathered from the members' own records, and the series may have further members that aren't given here. A pair of members is compared in the methods that have both. The methods disagree on it if two put it in opposite orders, each by more than any stated margin, and it's otherwise too close to tell if one is within that margin. Signs are counted likewise. A percentage is null where the mean size is within the margin. Agreement between methods doesn't show that they're right.", "quantities": [{"quantity": "the reaction's enthalpy at 298 K, in kJ/mol", "methods_and_checks": ["Single points, in Gaussian bases, on PBE0-D3(BJ) structures, with shared vibrational and spin–orbit terms. CCSD(T) is in a triple-zeta basis, with MP2's correction to quadruple zeta. A member may never have been made. The check that follows covers only the members that are marked as within it. On 30 measured exchange enthalpies (nearly all the mean, per ligand, of replacing all of a centre's halides, methyls or hydrides with HF or water), ωB97M-V is off by a mean of 5 kJ/mol (11%), and passes the marks that were set beforehand."], "members": [{"member": "HF, which leaves F on the centre and gives H–NEtMe", "ωB97M-V": -55.7, "PBE0-D3(BJ)": -52.2, "r²SCAN-D4": -54.9, "ωB97M(2)": -50.9, "CCSD(T)": -40.5}, {"member": "NH3, which leaves NH2 on the centre and gives H–NEtMe", "ωB97M-V": -3.3, "PBE0-D3(BJ)": -2.1, "r²SCAN-D4": -0.3, "ωB97M(2)": -0.8, "CCSD(T)": 3.6}, {"member": "H2O, which leaves OH on the centre and gives H–NEtMe", "ωB97M-V": -22.0, "PBE0-D3(BJ)": -19.8, "r²SCAN-D4": -21.4, "ωB97M(2)": -20.1, "CCSD(T)": -12.6}, {"member": "H2S, which leaves SH on the centre and gives H–NEtMe", "ωB97M-V": -77.9, "PBE0-D3(BJ)": -81.7, "r²SCAN-D4": -76.7, "ωB97M(2)": -74.3, "CCSD(T)": -67.0}], "agreement": {"margin": 4.0, "all methods": {"on_each_member's_sign": {"agree": 3, "disagree": 0, "too_close_to_tell": 1}, "on_each_pair's_order": {"agree": 6, "disagree": 0}}, "PBE0-D3(BJ) against ωB97M-V": {"on_each_member's_sign": {"agree": 3, "disagree": 0, "too_close_to_tell": 1}, "on_each_pair's_order": {"agree": 6, "disagree": 0}, "mean_difference": 0.775, "mean_absolute_difference_as_percent_of_the_mean_size": 6.7, "mean_absolute_difference_in_changes_between_members_as_percent_of_their_mean_size": 8.9}, "r²SCAN-D4 against ωB97M-V": {"on_each_member's_sign": {"agree": 3, "disagree": 0, "too_close_to_tell": 1}, "on_each_pair's_order": {"agree": 6, "disagree": 0}, "mean_difference": 1.4, "mean_absolute_difference_as_percent_of_the_mean_size": 3.5, "mean_absolute_difference_in_changes_between_members_as_percent_of_their_mean_size": 3.0}, "ωB97M(2) against ωB97M-V": {"on_each_member's_sign": {"agree": 3, "disagree": 0, "too_close_to_tell": 1}, "on_each_pair's_order": {"agree": 6, "disagree": 0}, "mean_difference": 3.2, "mean_absolute_difference_as_percent_of_the_mean_size": 8.1, "mean_absolute_difference_in_changes_between_members_as_percent_of_their_mean_size": 3.8}, "CCSD(T) against ωB97M-V": {"on_each_member's_sign": {"agree": 3, "disagree": 0, "too_close_to_tell": 1}, "on_each_pair's_order": {"agree": 6, "disagree": 0}, "mean_difference": 10.6, "mean_absolute_difference_as_percent_of_the_mean_size": 26.7, "mean_absolute_difference_in_changes_between_members_as_percent_of_their_mean_size": 10.3}}}, {"quantity": "the saddle point's enthalpy over the separate reactants at 298 K, in kJ/mol", "methods_and_checks": ["Single points, in Gaussian bases, on PBE0-D3(BJ) structures, with shared vibrational and spin–orbit terms. CCSD(T) is in a triple-zeta basis, with MP2's correction to quadruple zeta. A member may never have been made. The check that follows covers only the members that are marked as within it. A check on 9 measured activation energies (of β-hydride elimination from alkyls of B, Al and Ga, and of the decay of SiH4, Si2H6 and GeH4) missed its marks, as only 5 gave a saddle in PBE0. With ωB97M-V added for such saddles, 9 of the same cases give one, and ωB97M-V is off by a mean of 10 kJ/mol (6.3%), and most on Si2H6, whose saddle lies under its products. Its changes between like molecules are 83% off, and too few are clear for a verdict. Any complex of the two reactants isn't calculated here. Where a Lewis acid meets a base such as NH3 or H2O, the barrier from their complex can be higher by 100 kJ/mol or more."], "members": [{"member": "NH3, which leaves NH2 on the centre and gives H–NEtMe", "ωB97M-V": 3.7, "PBE0-D3(BJ)": -6.5, "r²SCAN-D4": -7.7, "ωB97M(2)": 4.4, "CCSD(T)": -2.1}, {"member": "H2O, which leaves OH on the centre and gives H–NEtMe", "note": "The saddle lies below the separate reactants, which first bind to each other. In enthalpy the saddle lies below the separate products, so parting those takes more than this barrier.", "ωB97M-V": -26.2, "PBE0-D3(BJ)": -32.4, "r²SCAN-D4": -37.9, "ωB97M(2)": -25.3, "CCSD(T)": -30.4}, {"member": "H2S, which leaves SH on the centre and gives H–NEtMe", "note": "The saddle lies below the separate reactants, which first bind to each other.", "ωB97M-V": -11.6, "PBE0-D3(BJ)": -23.8, "r²SCAN-D4": -24.7, "ωB97M(2)": -11.4, "CCSD(T)": -14.0}], "agreement": {"margin": 4.0, "all methods": {"on_each_member's_sign": {"agree": 2, "disagree": 1}, "on_each_pair's_order": {"agree": 3, "disagree": 0}}, "PBE0-D3(BJ) against ωB97M-V": {"on_each_member's_sign": {"agree": 2, "disagree": 0, "too_close_to_tell": 1}, "on_each_pair's_order": {"agree": 3, "disagree": 0}, "mean_difference": -9.53, "mean_absolute_difference_as_percent_of_the_mean_size": 68.9, "mean_absolute_difference_in_changes_between_members_as_percent_of_their_mean_size": 20.1}, "r²SCAN-D4 against ωB97M-V": {"on_each_member's_sign": {"agree": 2, "disagree": 0, "too_close_to_tell": 1}, "on_each_pair's_order": {"agree": 3, "disagree": 0}, "mean_difference": -12.1, "mean_absolute_difference_as_percent_of_the_mean_size": 87.2, "mean_absolute_difference_in_changes_between_members_as_percent_of_their_mean_size": 5.7}, "ωB97M(2) against ωB97M-V": {"on_each_member's_sign": {"agree": 2, "disagree": 0, "too_close_to_tell": 1}, "on_each_pair's_order": {"agree": 3, "disagree": 0}, "mean_difference": 0.6, "mean_absolute_difference_as_percent_of_the_mean_size": 4.3, "mean_absolute_difference_in_changes_between_members_as_percent_of_their_mean_size": 2.3}, "CCSD(T) against ωB97M-V": {"on_each_member's_sign": {"agree": 2, "disagree": 0, "too_close_to_tell": 1}, "on_each_pair's_order": {"agree": 3, "disagree": 0}, "mean_difference": -4.13, "mean_absolute_difference_as_percent_of_the_mean_size": 29.9, "mean_absolute_difference_in_changes_between_members_as_percent_of_their_mean_size": 11.4}}}]}